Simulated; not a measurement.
{"formula": "TiB2", "space_group": "P6/mmm", "property": "relaxed structure and ground state", "method": {"name": "r²SCAN", "program": "dft", "in_general": "The crystal is relaxed with density functional theory in a plane-wave PAW code, using r²SCAN, a meta-GGA functional, with spin. DFT starts from a learned potential's guess (PET-MAD or PET-OMat) where that lies near the starting structure, and from the starting structure too where the guess goes far. A few collinear magnetic orders are tried wherever a moment survives, and the relaxation keeps the starting symmetry unless such an order lowers it. All this is at 0 K, for perfectly ordered crystals, without zero-point energy, spin–orbit coupling, a Hubbard U or long-range dispersion forces."}, "structure": {"cell": {"a": 3.025, "c": 3.222}, "sites": [["Ti", "1a", 0, 0, 0], ["B", "2d", "1/3", "2/3", 0.5]], "relaxed_in": "r²SCAN", "starting_structure": "a measured one from the Crystallography Open Database", "before_relaxation": {"space_group": "P6/mmm", "cell": {"a": 3.029, "c": 3.228}, "sites": [["Ti", "1a", 0, 0, 0], ["B", "2d", "1/3", "2/3", 0.5]]}}, "values": {"volume_Å3_per_atom": 8.51, "density_g_per_cm3": 4.52, "formation_energy_eV_per_atom": -1.115, "cohesive_energy_eV_per_atom": 6.8, "band_gap_eV": 0.0, "magnetic_order": "none"}, "measured": ["Measured at an unlisted temperature: a = 3.029 Å and c = 3.228 Å (Möhr et al., Zeitschrift für anorganische und allgemeine Chemie, 1996; COD 2002799). The relaxed volume is 0.5% smaller."], "notes_on_the_results": {"notes": ["Relaxed TiB₂: space group P6/mmm, 3 atoms in the primitive cell, 8.51 Å³ per atom, 4.52 g/cm³", "Neighbours: Ti has 12 B at 2.38 Å and 8 Ti (6 at 3.02 and 2 at 3.22 Å). B has 3 B at 1.75 Å and 6 Ti at 2.38 Å.", "Formation energy: −1.115 eV per atom, from ω-Ti (space group P6/mmm, lower in r²SCAN than its usual form) and α-rhombohedral B (space group R-3m).", "Cohesive energy: 6.80 eV per atom, from free atoms. The elements' own are Ti 4.68, B 6.19. The calculated values leave out spin–orbit coupling.", "Magnetism: no moments. No lower state came from starting with parallel spins.", "Band gap (r²SCAN): none, so it is a metal. Its electrons could fill whole bands, but these overlap the next by at least 0.72 eV. The density of states at the Fermi level, averaged over about 0.1 eV, is 0.12 per eV per atom."]}, "run_times": {"this_calculation": ["r²SCAN single point, 4 runs (3 atoms): from 3 s (448 k-points, spin-polarised) to 12 s (1,584 k-points, spin-polarised, light settings) on 4 vCPUs, summing to 22 s.", "r²SCAN relaxation, 2 runs (3 atoms, 5 steps): 14 s (12×12×12 k-mesh) and 18 s (10,164 k-points) on 4 vCPUs.", "r²SCAN single point with band energies (3 atoms, 2,028 k-points, bands at 580 k-points): 4 s on 4 vCPUs (AMD EPYC).", "Together these used 3.9 vCPU-minutes."]}}